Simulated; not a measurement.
{"material": "amorphous Hf₄₁Si₃₂Al₂₇ oxide", "family": "amorphous high-κ oxides", "design": {"base": "Hf", "second": "Al", "second_percent": 27, "third": "Si", "third_percent": 32, "fourth": null, "fourth_percent": 0, "nitrogen": 0}, "nominal_atomic_percent": {"Al": 9.42, "Hf": 14.31, "O": 65.1, "Si": 11.17}, "method": "One cell of this glass, which learned potentials quenched from the melt and DFT then relaxed. One cell's values scatter about the glass's. Springs kept the hot anions from pairing. So fast a quench leaves more disorder than a real glass has, and the composition may really crystallise or unmix. VASP then calculated the cells in r²SCAN+rVV10 at one k-point, without spin. A cell counts as relaxed if no force is over 0.15 eV/Å. A learned potential proposes how the ions follow a strain or a field, and directions in which it slides are pinned. That can leave one cell's modulus a fifth too high. The moduli are Voigt's averages, an upper bound. Neighbours are counted within 1.32 times the cation's usual distance to its three nearest anions, and their means are over the cations. The mean bond length averages each kind of bond's median. The formation energy is from the elements' crystals and molecules, whose runs had their own cutoff and k-meshes, with no correction. The electrons' responses are plain r²SCAN's. The spectrum is of independent electrons on a finer mesh, with the empty bands raised by HSE06's shift. Tauc's line is fitted where α is 30,000 to 200,000 per cm, and no gap is given where it ends well below the cells' lowest transitions. The index is at 633 nm, from ε∞ in a finite field, with that spectrum's dispersion.", "check_against_measurements": {"summary": "Against measurements on dense films and bulk glasses of oxides and oxynitrides, this method's mean error, and its root-mean-square error in a change, were: density 1% low and 5% (45 cases); Young's modulus 18% low and 21% (29 cases); index 1% high and 3% (34 cases); dielectric constant κ 3% low and 37% (76 cases); Tauc gap 13% low and 23% (31 cases, and 1 with no value). Over amorphous materials of all sorts, they were 1% high and 2% for 50 bond lengths, and 1% high and 13% for 53 coordination numbers. No formation energy or thermal conductivity was compared.", "properties": {"density": {"bar": "met", "least_change_taken_as_resolved": "12%"}, "Young's modulus": {"bar": "missed, with an error in a change of 21% (23% among films), against a bar of 11% and 64% for predicting no change", "least_change_taken_as_resolved": "26%"}, "refractive index": {"bar": "missed, with an error in a change of 4.1% among films, against a bar of 3.5% and 19% for predicting no change", "least_change_taken_as_resolved": "7%"}, "dielectric constant κ": {"bar": "missed, with an error in a change of 37% (45% among films), against a bar of 15% and 90% for predicting no change", "least_change_taken_as_resolved": "57%"}, "Tauc gap": {"bar": "missed, with an error in a change of 23%, against a bar of 9% and 39% for predicting no change", "least_change_taken_as_resolved": "26%"}, "mean bond length": {"bar": "missed, with an error in a change of 2.7% among films, against a bar of 2% and 22% for predicting no change", "least_change_taken_as_resolved": "4%"}, "mean coordination number": {"bar": "missed, with an error in a change of 13% (15% among films), against a bar of 10% and 69% for predicting no change", "least_change_taken_as_resolved": "17%"}}}, "atoms_in_the_cell": {"Al": 10, "Hf": 14, "O": 65, "Si": 11}, "density_g_per_cm3": 5.156, "youngs_modulus_gpa": 89.678, "mean_coordination": 4.914, "mean_bond_length_angstrom": 1.903, "formation_energy_ev_per_atom": -3.296, "bulk_modulus_gpa": 71.871, "shear_modulus_gpa": 34.704, "failures": [], "structure_from_the_learned_potential": {"cubic_cell_side_angstrom": 11.034, "positions_angstrom": {"Al": [[3.806, 6.059, 1.955], [3.157, 8.302, 6.055], [10.228, 6.122, 9.503], [7.087, 5.404, 2.626], [0.034, 1.91, 3.66], [9.017, 9.247, 6.016], [7.31, 5.85, 10.373], [9.525, 1.181, 0.84], [10.944, 9.927, 10.373], [8.014, 7.31, 7.81]], "Hf": [[2.04, 7.419, 8.62], [9.594, 4.177, 1.278], [8.426, 2.955, 9.055], [3.94, 0.617, 0.142], [4.87, 5.932, 4.71], [7.487, 1.198, 6.361], [10.823, 7.456, 2.263], [4.254, 0.046, 5.073], [1.626, 5.123, 3.791], [11.006, 6.847, 6.161], [11.03, 0.95, 6.617], [0.555, 3.81, 7.983], [1.493, 5.089, 0.472], [2.212, 8.734, 0.659]], "O": [[0.077, 0.699, 11.002], [10.87, 9.131, 5.605], [2.864, 10.438, 1.255], [7.501, 2.233, 4.682], [10.438, 5.876, 0.229], [1.128, 10.901, 7.77], [3.382, 7.911, 10.253], [1.336, 2.38, 9.186], [2.454, 9.634, 5.065], [11.016, 7.173, 8.292], [3.549, 0.362, 6.893], [0.391, 3.359, 0.356], [5.48, 10.182, 1.019], [5.717, 4.467, 5.705], [1.416, 2.962, 3.868], [7.237, 4.261, 9.713], [3.18, 6.43, 3.674], [10.126, 2.042, 2.226], [0.527, 0.382, 4.518], [8.958, 2.605, 11.01], [7.038, 5.936, 7.422], [0.002, 5.024, 2.402], [7.852, 5.431, 1.018], [1.638, 6.921, 1.396], [0.388, 6.74, 4.177], [3.616, 1.814, 4.596], [2.6, 4.616, 2.1], [6.587, 8.426, 2.444], [2.556, 1.988, 0.417], [7.951, 9.099, 4.655], [3.015, 4.368, 5.185], [6.031, 0.119, 5.864], [8.404, 4.579, 5.599], [1.349, 9.094, 9.808], [8.546, 6.83, 9.455], [0.37, 4.93, 6.332], [9.11, 7.455, 6.433], [0.735, 9.107, 3.074], [7.25, 3.1, 7.31], [7.028, 9.954, 10.024], [4.67, 7.633, 5.63], [1.936, 7.175, 6.551], [10.114, 2.305, 7.704], [5.843, 6.735, 10.282], [9.188, 0.035, 6.229], [1.263, 5.351, 9.427], [4.691, 9.97, 3.484], [3.703, 6.21, 8.564], [5.324, 5.367, 2.643], [3.639, 5.574, 0.161], [5.885, 1.225, 10.925], [6.962, 6.524, 4.08], [1.529, 2.418, 6.411], [3.316, 0.014, 9.468], [10.97, 8.886, 0.761], [8.172, 0.124, 1.0], [3.066, 9.044, 7.702], [8.946, 7.469, 2.786], [8.359, 4.116, 3.049], [9.859, 4.476, 8.859], [9.612, 10.162, 9.352], [10.012, 2.62, 4.849], [7.89, 9.168, 7.666], [4.083, 7.951, 1.724], [7.818, 0.835, 8.452]], "Si": [[6.757, 10.941, 0.259], [8.61, 3.379, 4.528], [8.1, 10.29, 8.87], [4.293, 6.537, 10.023], [7.063, 4.589, 6.561], [5.138, 9.095, 2.229], [1.12, 2.039, 10.728], [2.734, 10.634, 8.021], [7.631, 7.969, 3.594], [2.498, 2.828, 5.131], [0.895, 9.764, 4.509]]}}, "structure_relaxed_by_dft": {"cubic_cell_side_angstrom": 10.986, "positions_angstrom": {"Al": [[3.756, 6.043, 1.963], [3.167, 8.255, 6.045], [10.172, 6.114, 9.462], [7.049, 5.366, 2.632], [0.07, 1.887, 3.632], [8.974, 9.209, 5.973], [7.277, 5.845, 10.35], [9.483, 1.157, 0.841], [10.891, 9.88, 10.317], [7.941, 7.289, 7.772]], "Hf": [[2.029, 7.394, 8.601], [9.545, 4.149, 1.268], [8.395, 2.949, 9.014], [3.929, 0.667, 0.151], [4.816, 5.877, 4.699], [7.455, 1.178, 6.351], [10.757, 7.382, 2.21], [4.237, 0.044, 5.078], [1.588, 5.106, 3.81], [10.948, 6.83, 6.121], [0.002, 0.959, 6.572], [0.566, 3.82, 7.923], [1.513, 5.045, 0.462], [2.181, 8.728, 0.709]], "O": [[0.079, 0.691, 10.936], [10.827, 9.065, 5.532], [2.845, 10.449, 1.263], [7.481, 2.193, 4.662], [10.403, 5.87, 0.232], [1.095, 10.836, 7.743], [3.352, 7.887, 10.238], [1.322, 2.368, 9.112], [2.466, 9.583, 5.058], [10.962, 7.147, 8.251], [3.491, 0.404, 6.868], [0.359, 3.35, 0.323], [5.434, 10.145, 1.016], [5.716, 4.399, 5.633], [1.437, 2.949, 3.864], [7.214, 4.262, 9.684], [3.124, 6.427, 3.679], [10.098, 2.023, 2.214], [0.554, 0.359, 4.475], [8.909, 2.573, 10.962], [6.979, 5.909, 7.377], [0.0, 4.984, 2.394], [7.817, 5.412, 1.03], [1.635, 6.872, 1.369], [0.348, 6.717, 4.142], [3.655, 1.82, 4.564], [2.586, 4.593, 2.114], [6.534, 8.358, 2.424], [2.538, 2.046, 0.405], [7.901, 9.076, 4.619], [3.05, 4.364, 5.176], [5.997, 0.079, 5.914], [8.402, 4.542, 5.596], [1.344, 9.054, 9.776], [8.498, 6.816, 9.412], [0.414, 4.902, 6.227], [9.05, 7.424, 6.401], [0.832, 9.023, 3.014], [7.21, 3.077, 7.287], [6.969, 9.895, 9.981], [4.68, 7.594, 5.618], [1.922, 7.153, 6.523], [10.064, 2.312, 7.655], [5.828, 6.754, 10.267], [9.164, 0.024, 6.203], [1.275, 5.329, 9.363], [4.678, 9.937, 3.481], [3.713, 6.21, 8.521], [5.282, 5.356, 2.645], [3.634, 5.548, 0.166], [5.882, 1.238, 10.877], [6.94, 6.478, 4.084], [1.547, 2.411, 6.383], [3.282, 0.031, 9.448], [10.893, 8.855, 0.759], [8.14, 0.09, 1.007], [3.074, 9.013, 7.679], [8.896, 7.438, 2.764], [8.329, 4.085, 3.046], [9.82, 4.474, 8.811], [9.556, 10.087, 9.306], [9.998, 2.579, 4.832], [7.824, 9.134, 7.617], [4.027, 7.929, 1.735], [7.796, 0.835, 8.434]], "Si": [[6.721, 10.885, 0.265], [8.592, 3.343, 4.516], [8.046, 10.236, 8.833], [4.282, 6.534, 9.993], [7.033, 4.557, 6.526], [5.099, 9.06, 2.224], [1.103, 2.034, 10.656], [2.706, 10.595, 7.999], [7.583, 7.925, 3.58], [2.532, 2.823, 5.116], [0.926, 9.699, 4.455]]}}, "run_times": ["melt and quench on the learned potential PET-MAD-S 1.6 (with VASP's single points, to correct its pressure), 5 runs (98 to 103 atoms): 4,512 to 5,065 s each on 4 vCPUs (Intel Xeon).", "r²SCAN+rVV10 relaxation in VASP, 6 runs (98 to 103 atoms): 319 to 1,050 s each on 16 vCPUs (AMD EPYC).", "r²SCAN response to a field in VASP, 4 runs (98 to 103 atoms): 774 to 1,625 s each on 16 vCPUs (AMD EPYC, Intel Xeon).", "r²SCAN+rVV10 force constants in VASP, 4 runs (98 to 103 atoms): 567 to 991 s each on 16 vCPUs (AMD EPYC, Intel Xeon).", "r²SCAN+rVV10 elastic constants in VASP, with no result: 700 s on 16 vCPUs (AMD EPYC).", "HSE06 levels in VASP, 4 runs (98 to 103 atoms): 161 to 210 s each on 16 vCPUs (AMD EPYC, Intel Xeon).", "r²SCAN optical spectrum in VASP, 4 runs (98 to 103 atoms): 445 to 638 s each on 16 vCPUs (AMD EPYC, Intel Xeon).", "r²SCAN+rVV10 elastic constants in VASP, 5 runs (98 to 103 atoms): 703 to 1,421 s each on 16 vCPUs (AMD EPYC, Intel Xeon).", "melt and quench on the learned potential PET-MAD-S 1.6 (100 atoms): 4,104 s on 4 vCPUs (Intel Xeon)."]}